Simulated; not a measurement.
{"formula": "DyMg2", "space_group": "P6_3/mmc", "property": "electric field gradients and quadrupole couplings", "method": {"name": "r²SCAN", "program": "our DFT code", "known_error": "In our tests on 74 crystals, 83 quadrupole couplings of various elements lay typically 10% from the measured ones, and within 25% four times in five, though small ones can be far off."}, "notes": ["The gradients are for atoms at rest. Vzz is the tensor's principal value of largest size. A coupling is the size of eQVzz/h, for the isotope's tabulated quadrupole moment Q (Stone, IAEA, INDC(NDS)-0833, 2021). A site's number counts its element's sites in the structure's order.", "In our tests on five metals of lanthanides with 4f in the core, each relaxed in both codes, our DFT code's and VASP's gradients at atoms other than the lanthanide and Pt differed by up to a quarter, and small ones and their asymmetries by more.", "Any hyperfine field from the 4f moments of Dy is left out.", "The remaining notes are on the crystal's structure and ground state.", "Dy is calculated as trivalent, with its 4f electrons held in the core, so their moment and levels are left out. Its PAW file is pslibrary's, regenerated with an added f projector that was set by agreement with VASP."], "values": {"sites": {"Dy": {"Vzz_1e21_V_per_m2": null}, "Mg1": {"Vzz_1e21_V_per_m2": 0.43, "asymmetry": 0.0, "Vzz_axis": "along c", "isotope": "25Mg", "quadrupole_coupling_size_MHz": 2.08, "highest_NQR_line_MHz": 0.624}, "Mg2": {"Vzz_1e21_V_per_m2": 0.71, "asymmetry": 0.08, "Vzz_axis": "at right angles to c", "isotope": "25Mg", "quadrupole_coupling_size_MHz": 3.44, "highest_NQR_line_MHz": 1.03}}}, "structure": {"cell": {"a": 6.037, "c": 9.792}, "sites": [["Dy", "4f", "1/3", "2/3", 0.0649], ["Mg", "2a", 0, 0, 0], ["Mg", "6h", 0.8291, 0.6582, 0.25]], "relaxed_in": "r²SCAN", "starting_structure": "a measured one from the Crystallography Open Database"}, "ground_state": {"method": "r²SCAN", "program": "our DFT code", "energy_above_hull_meV_per_atom": 0, "magnetic_order_without_4f_moments": "none"}, "notes_on_the_results": {"notes": ["In 10²¹ V/m², Vzz comes out as +0.94 (asymmetry 0.00) at Dy. That isn't given as a value, since the 4f electrons are frozen as a round shell, which leaves out their own gradient."]}, "run_times": {"this_property": ["Our DFT code, r²SCAN single point with electric field gradients (12 atoms, 847 k-points): 7 s on 16 vCPUs (AMD EPYC).", "Our DFT code, r²SCAN single point with electric field gradients (12 atoms, 320 k-points): 17 s on 4 vCPUs (AMD EPYC).", "Together these used 3.0 vCPU-minutes."]}}